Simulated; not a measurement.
{"formula": "RuIn3", "space_group": "P4_2/mnm", "property": "doping limits", "method": {"name": "r²SCAN supercells of the charged native defects, at one k-point, corrected for their size, and set against HSE06's band edges", "program": "VASP 6.6.1, with our DFT code for the band edges and the permittivity, and pydefect 0.10.1 for the correction", "known_error": "Where two crystals' limits differed by 0.75 eV or more, the one with the lower value had reached the higher measured carrier density in 26 of 26 p-type pairs, mostly against three oxides, and 36 of 47 n-type ones, and in wide gaps the limits can be too hopeful by 0.7 eV or more."}, "notes": ["The limits are from vacancies of Ru and In; interstitial Ru and In; the antisites Ru on In and In on Ru. Net charges are in brackets, with any spin. The elements' usual charges are no guide here, so each is taken with its electrons paired at growing charges of both signs, up to one that is too great for it, and beyond 4 only as far as its ions' full charges lead. Unpaired electrons are tried where one of those states has a level for them. A listed state needn't be the defect's stable one anywhere in the gap, and at a high charge may include carriers that the host traps beside it. A defect that rebuilds its bonds in a way that wasn't calculated may cost less, which would make a limit too hopeful. The supercell has 48 atoms, and its images lie 9.9 Å apart. There, at one mean-value k-point, away from Γ, VASP relaxed 89 defect structures with PBEsol, and then, with r²SCAN, each defect's best at each charge that it held. A relaxation stops, often at its first step in the second functional, once it is predicted to gain under 4 meV more in the first or 8 meV in the second, and that gain is counted. One that runs out of steps may have up to 50 meV left. The size correction (after Kumagai and Oba) uses a static permittivity of 35 to 39 by axis.", "A limit is the Fermi level at which the first of these native defects costs nothing, and says nothing of whether a dopant dissolves or is shallow.", "The remaining notes are on the crystal's structure and ground state.", "In an intermetallic compound, boride, carbide or silicide of a transition metal, the gap in r²SCAN can be too wide as well as too narrow."], "structure": {"cell": {"a": 7.023, "c": 7.298}, "sites": [["Ru", "4f", 0.1561, 0.1561, 0], ["In", "4c", 0, 0.5, 0], ["In", "8j", 0.3449, 0.3449, 0.2636]], "relaxed_in": "r²SCAN", "starting_structure": "a calculated one from the Materials Project"}, "values": {"host_band_gap_eV": 0.56, "p_type_limit_above_valence_band_eV": -0.58, "n_type_limit_below_conduction_band_eV": -0.56, "growth_for_these_limits": "the best for each doping"}, "ground_state": {"method": "r²SCAN", "program": "our DFT code", "energy_above_hull_meV_per_atom": 0, "magnetic_order": "none"}, "notes_on_the_results": {"notes": ["Aligned by the mean electrostatic potential, HSE06's valence-band top lies 0.14 eV below r²SCAN's, and its conduction-band bottom 0.03 eV above r²SCAN's, whose gap is 0.40 eV with the supercell's settings. The chemical potentials are bounded by the crystal's competing phases, calculated in our DFT code with r²SCAN at 0 K. Any lower form of its own formula is ignored.", "p-type limit: −0.58 eV, counted from the valence-band top into the gap, and so inside the band. Only with the Fermi level there would interstitial Ru (4+) and In on Ru (4+, spin 1/2) cost nothing. This is in the growth that favours p-type doping most, with chemical potentials, counted from the elements at 0 K, of −0.12 eV for Ru and −0.28 eV for In.", "In that growth, with the Fermi level at the valence-band top, the formation energies, in the order in which the donors would pin it, are 2.31 eV for interstitial Ru (4+), 2.31 eV for In on Ru (4+, spin 1/2), 1.84 eV for interstitial Ru (3+, spin 1/2), 2.64 eV for the In vacancy (4+, spin 3/2), 2.00 eV for In on Ru (3+), 2.00 eV for interstitial In (3+, spin 1), 2.14 eV for the In vacancy (3+), 1.48 eV for interstitial Ru (2+), 1.68 eV for interstitial In (2+, spin 1/2), 2.67 eV for Ru on In (3+), 2.01 eV for the Ru vacancy (2+), 2.03 eV for the In vacancy (2+, spin 1/2), 2.65 eV for Ru on In (2+, spin 1/2), 1.43 eV for interstitial In (+), 1.58 eV for interstitial Ru (+, spin 1/2), 1.76 eV for the Ru vacancy (+, spin 1/2), 2.23 eV for the In vacancy (+) and 2.66 eV for Ru on In (+, spin 1). Where a defect costs more at a greater charge, by these energies it never takes that charge with the Fermi level in the gap. Interstitial Ru (4+) has 8 In at 2.72 to 2.90 Å.", "n-type limit: −0.56 eV, counted from the conduction-band bottom into the gap, and so inside the band. Only with the Fermi level there would the Ru vacancy (2−) and the In vacancy (3−) cost nothing. This is in the growth that favours n-type doping most, with chemical potentials, counted from the elements at 0 K, of −0.46 eV for Ru and −0.17 eV for In.", "In that growth, with the Fermi level at the conduction-band bottom, the formation energies, in the order in which the acceptors would pin it, are 1.12 eV for the Ru vacancy (2−), 1.68 eV for the In vacancy (3−), 1.73 eV for the In vacancy (2−, spin 1/2), 1.97 eV for interstitial Ru (2−), 3.06 eV for Ru on In (3−), 1.27 eV for the Ru vacancy (−, spin 1/2), 2.79 eV for Ru on In (2−, spin 1/2), 1.65 eV for interstitial In (−), 1.90 eV for the In vacancy (−), 1.93 eV for interstitial Ru (−, spin 1/2), 2.49 eV for In on Ru (−) and 2.89 eV for Ru on In (−). Where a defect costs more at a greater charge, by these energies it never takes that charge with the Fermi level in the gap. Around the Ru vacancy (2−), its 8 nearest In (at first 2.65 to 2.78 Å away) move about 0.1 Å inwards, and its nearest Ru (at first 3.10 Å away) moves about 0.05 Å outwards.", "The Ru vacancy (4+) and the Ru vacancy (3+) are left out, since each doesn't hold that charge here, and takes electrons from the valence band or from distant atoms. In on Ru (+), the Ru vacancy (4−), the Ru vacancy (3−), interstitial Ru (4−), interstitial Ru (3−), interstitial In (3−), interstitial In (2−), In on Ru (3−) and In on Ru (2−) are left out, since each doesn't hold that charge here, and gives electrons to the conduction band or to distant atoms. Whether a defect holds a charge was tested only in PBEsol or r²SCAN, so a state that is left out might be held with the Fermi level between r²SCAN's band edge and HSE06's. The p-type limit lies beyond r²SCAN's own band edge, so such a state could pin the Fermi level sooner. A hole or an electron in a wide orbital that is made of a band's own states is taken to move with that band's edge from r²SCAN to HSE06. The formation energies above include that change, which is 0.28 eV for the Ru vacancy (2+), 0.28 eV for the In vacancy (+), 0.28 eV for the In vacancy (4+, spin 3/2), 0.28 eV for interstitial Ru (4+), 0.14 eV for interstitial Ru (3+, spin 1/2), 0.14 eV for interstitial In (3+, spin 1), 0.14 eV for interstitial In (2+, spin 1/2), 0.14 eV for In on Ru (4+, spin 1/2), 0.05 eV for interstitial In (−), 0.05 eV for Ru on In (3−) and 0.05 eV for In on Ru (−)."]}, "run_times": {"this_property": ["Our DFT code, r²SCAN single point (16 atoms, 36 k-points): 10 s on 4 vCPUs (AMD EPYC).", "Our DFT code, HSE06 single point with band energies (16 atoms, 54 k-points, bands at 7 k-points): 4.2 min on 16 vCPUs (AMD EPYC).", "Our DFT code, r²SCAN single point with band energies (16 atoms, 54 k-points, bands at 4 k-points): 9 s on 4 vCPUs (AMD EPYC).", "Our DFT code, r²SCAN DFPT Γ-point phonons, permittivity and Born charges with their ground state (16 atoms, 108 k-points, 108-point k-mesh for the density and further k-points of its own for the field's response): 2.0 min on 16 vCPUs (AMD EPYC).", "pydefect, finite-size charge corrections, 131 runs: 2 to 3 s each on 4 vCPUs, summing to 4.8 min.", "Its runs, timed or not, include those on the perfect crystal, and any on an element, but not those behind its hull of competing phases."]}}